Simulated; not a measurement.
{"formula": "HfOS", "space_group": "P2_13", "property": "point defect", "of": {"defect": "interstitial O"}, "method": {"name": "r²SCAN supercell at one k-point, searched from several starting structures in PBEsol, relaxed in VASP, given its energies by single points in our DFT code, corrected for its size, and set against HSE06's band edges", "program": "VASP 6.6.1 for the supercells' structures, with our DFT code for their energies, our DFT code for the band edges and the permittivity, and pydefect 0.10.1 for the correction", "known_error": "This sort of defect wasn't checked systematically, but donors' levels deeper than 0.1 eV were 0.4 eV from measured ones on average, and anion vacancies' 0.6 eV; formation energies were 0.5 eV off for Schottky and Frenkel pairs, nearly all in halides, and a like calculation of neutral oxygen vacancies was 0.8 eV off. All those tests but the oxygen vacancies' had VASP's energies for the supercells, and not our DFT code's. The cells weren't relaxed again in our DFT code, which would usually change the energies only slightly. A capture's relaxation and emission peak are more sensitive to that."}, "notes": ["O₂ is taken as no richer than at 1000 K and 1 bar, and all else is at 0 K.", "The remaining notes are on the crystal's structure and ground state.", "The gap in r²SCAN is typically 20 to 30% too narrow, by our tests.", "With spin–orbit coupling a gap in r²SCAN is usually too narrow, so it needn't be nearer the real one than the gap without."], "caution": "Some of these results are doubtful; see the notes after them.", "values": {"host_band_gap_eV": 4.01, "stable_charges": [2, 1, 0, -2], "transition_levels": [{"charges": "+2/+1", "above_valence_band_eV": 0.42, "below_conduction_band_eV": 3.59}, {"charges": "+1/0", "above_valence_band_eV": 0.52, "below_conduction_band_eV": 3.49}, {"charges": "0/-2", "above_valence_band_eV": 2.85, "below_conduction_band_eV": 1.16}], "formation_energy_with_fermi_level_at_valence_band_top_eV": {"+2": 1.99, "+1": 2.41, "0": 2.93, "-1": 6.19, "-2": 8.64}, "formation_energy_with_fermi_level_in_mid_gap_eV": 2.93, "growth_for_these_energies": {"favours_the_defect": "most", "chemical_potentials_from_elements_at_0_K_eV": {"O": -3.04}, "in_equilibrium_with": ["solid HfO₂ from the Materials Project", "solid HfS₃ from the Materials Project"]}, "opposite_growth": {"chemical_potentials_from_elements_at_0_K_eV": {"O": -5.03}, "in_equilibrium_with": ["solid HfO₂ from the Materials Project", "solid Hf₅S₈ (structure by analogy)"], "adds_to_formation_energy_eV": 1.99}, "unpaired_electrons": {"+2": 0, "+1": 1, "0": 0, "-2": 0}, "capture_of_a_carrier": {"charge_before": -2, "captures": "hole", "zero_phonon_line_eV": 2.45, "relaxation_energy_eV": 1.37, "mean_phonon_energy_meV": null, "huang_rhys_factor": null, "classical_barrier_to_nonradiative_capture_eV": null, "emission_peak_if_radiative_eV": 1.08, "emission_width_at_300_K_eV": 0.66}}, "structure": {"cell": {"a": 5.681}, "sites": [["Hf", "4a", 0.32, 0.32, 0.32], ["O", "4a", 0.9048, 0.9048, 0.9048], ["S", "4a", 0.5812, 0.5812, 0.5812]], "relaxed_in": "r²SCAN", "starting_structure": "a calculated one from the Materials Project"}, "ground_state": {"method": "r²SCAN", "program": "our DFT code", "energy_above_hull_meV_per_atom": 0, "magnetic_order": "none"}, "notes_on_the_results": {"notes": ["Charges from +2 to −2 were calculated, in a supercell of 48 atoms whose images lie 9.8 Å apart. There, at one mean-value k-point, away from Γ, VASP relaxed 16 defect structures with PBEsol, and then, with r²SCAN, the best at each charge that the defect held. A relaxation stops, often at its first step in the second functional, once it is predicted to gain under 4 meV more in the first or 8 meV in the second, and that gain is counted. One that runs out of steps may have up to 50 meV left. The size correction (after Kumagai and Oba) uses a static permittivity of 15.4.", "Aligned by the mean electrostatic potential, HSE06's valence-band top lies 0.40 eV below r²SCAN's, and its conduction-band bottom 0.33 eV above r²SCAN's, whose gap is 3.28 eV with the supercell's settings. These values leave out spin–orbit coupling, which narrows the ground state's gap by 0.11 eV. Unless it is said below, a deep level stays put while those edges move, so its depth changes by that edge's shift.", "The formation energies and levels are from single points in our DFT code with r²SCAN, at the same k-point, on the structures that VASP relaxed: the perfect cell's and the defect's at charges of +2, +1, 0, −1 and −2, and also as the trapped hole distorts it. The elements' energies are our DFT code's too, as the chemical potentials are. The structures, the spins, the orbitals that decide which states count and the relaxation that follows a capture are VASP's. So are r²SCAN's own gap and band edges above.", "The level (0/−2) takes more than one electron at once (negative U), and there the charge −1 lies 0.41 eV higher.", "At a charge of −2, it has 3 Hf at 2.19 Å, 1 O at 2.19 Å and 3 S at 2.58 Å, and one O atom has moved 1.1 Å away from it. At a charge of 0, it has 1 S at 1.65 Å. At a charge of +1, with one unpaired electron and 46% of the atoms' spin on one S, it has 1 S at 1.60 Å, and one S atom has moved 0.7 Å away from it. At a charge of +2, it has 1 S at 1.71 Å, and one O atom has moved 1.4 Å away from it.", "From its element at 0 K, whatever else that would form, it costs 3.03 eV less.", "At a charge of −2 the defect can capture a hole from the valence-band top, which frees 2.45 eV. The atoms then rearrange, by 15.2 amu^½ Å in mass-weighted distance, and give 1.37 eV to phonons, so the emission peaks at 1.08 eV. Of that relaxation, 0.19 eV is the correction for the cell's size, mostly for the ions' polarisation beyond it. The motion and its forces are only those within the cell. An atom moves by 1.5 Å or more, so that distance is too long if a like site lies nearer. By the forces that set off that motion, the phonons' mean energy is 32 meV, and so the Huang–Rhys factor is 42. That makes the band 0.50 eV wide at half its height in the cold, and 0.66 eV at 300 K. The two states' parabolas cross 0.21 eV up, which is the classical barrier to capture without light. Any error in HSE06's gap passes into these energies. This capture is at the level (−1/−2), 2.45 eV above the valence-band top and 1.56 eV below the conduction-band bottom. That isn't among the levels above, since the state at a charge of −1 misses being stable by 0.41 eV where it comes nearest. In that state, with one unpaired electron and 76% of the atoms' spin on one S, one O and one Hf, it has 1 S at 1.92 Å, 2 Hf at 2.03 Å and 1 O at 2.27 Å, and one S atom has moved 0.9 Å away from it. One pair of parabolas doesn't describe so long a move, so the phonons' energy, the Huang–Rhys factor and the barrier can't be trusted. In our tests in GaN, this method's emission peaks were 0.15 to 0.9 eV too low.", "The charge +1 is stable by only 0.05 eV, which is within this method's error, so it may not be stable at all. Each charge's spin was chosen in PBEsol, at a k-point that splits degenerate levels, so a higher one may be the true one. Only its likeliest places were calculated, so a lower one may have been missed. Only the nearest neighbours are listed, so longer bonds may be left out. HSE06 often makes so wide a gap too narrow, by a few tenths of an eV or, in the widest, by over 2 eV, so levels may lie further from one edge or both than is given, and one just inside the true gap may be missed. The edges' error also passes into the formation energies of charged states, and of those with a shallow or localised carrier.", "The remaining notes are on the crystal's structure and ground state.", "Learned potentials relaxed some other structures of this formula and put them higher, and DFT didn't calculate them, so one may still be lower."]}, "run_times": {"this_property": ["Our DFT code, r²SCAN single point, 8 runs: from 14 s (12 atoms, 54 k-points) to 45 s (49 atoms, 1 k-point, spin-polarised, charged cell) on 4 vCPUs (Intel Xeon), summing to 3.5 min.", "Our DFT code, HSE06 single point with band energies (12 atoms, 32 k-points, bands at 2 k-points): 25 s on 16 vCPUs (AMD EPYC).", "Our DFT code, r²SCAN single point with band energies, 2 runs (12 atoms, 5×5×5 k-mesh): 9 s (bands at 4 k-points) and 20 s (bands at 14 k-points) on 4 vCPUs.", "Our DFT code, r²SCAN DFPT Γ-point phonons, permittivity and Born charges with their ground state (12 atoms, 54 k-points, further k-points of its own for the field's response): 19 s on 16 vCPUs (AMD EPYC).", "pydefect, finite-size charge corrections, 25 runs: 2 to 4 s each on 4 vCPUs, summing to 74 s.", "Its runs, timed or not, include those on the perfect crystal, and any on an element, but not those behind its hull of competing phases."]}}